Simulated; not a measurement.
{"film": "amorphous Ga–Zn oxide (Ga:Zn = 5:1)", "defect": "an oxygen vacancy", "method": "Plane-wave PAW DFT in VASP 6.6.1, with the potentials In_d, Ga_d_GW, Zn, O and H, at 450 eV, in a periodic amorphous cell of about 72 metal atoms, made self-consistent at the one k-point (¼, ¼, ¼). Each run begins with a rough one in PBEsol, which in a charged cell gives a BRMIX warning, as it starts from neutral atoms. Every run is a single point at a structure that r²SCAN relaxed in our DFT code, in a cell that a learned potential had quenched. A defect's structure is a minimum from a search about one site. It needn't be the lowest there, nor its charge the stable one. The cell has one defect for about 100 O, and a uniform background cancels any charge. Its O are matched to the perfect film's by the least movement, which also names any vacant site, and a distance from the defect is from the nearest of that site and its H. The O K edge is the absorption of X-rays by one O's 1s electron, in the dipole approximation, as the mean of three polarisations. The cell is made self-consistent, without spin, with a whole 1s electron or half of one taken from that O and from the cell, in the meta-GGA r²SCAN or LAK. With that density held, the empty levels are found at four special k-points. A line's energy is its level, plus the cost in total energy of the whole hole in the same functional, plus one constant for each method, which puts crystalline ZnO's highest peak at 537.6 eV, the median of seven published spectra, which span 1.1 eV. Lines are Gaussians, 1 eV wide at half height, and there are no vibrations or excitations of a second electron. Everything is for 528 to 548 eV. The edge is where the cross-section first reaches 0.25 Mb, the mean energy is weighted by it, and a peak is a maximum that stands out by 3% of the highest. An initial-state shift is the depth of r²SCAN's 1s level with no hole, less the mean in the perfect cell. For that, the levels of the half of the atoms that lie furthest from the defect are aligned with the perfect cell's. The O is the hydroxyl's, or at a vacancy the one within 4 Å whose level the vacancy changes most, up or down. It's compared with the O at the same site of the perfect film. A film's spectrum would be the mean over all its O. The initial-state shifts aren't corrected for the charged defect's periodic images or background. In, Ga and Zn count as bonded to O within 2.65, 2.35 and 2.5 Å, and to H within 2.45, 2.2 and 2.25, and H to O within 1.3.", "film's_making": "The film is modelled by 8 cubic, periodic and stoichiometric cells of 174 atoms, with no surface and no hydrogen of their own. A learned potential cooled each from a melt, at 10 K/ps from 1,900 to 700 K, at no pressure. r²SCAN relaxed the cells to zero pressure, though a cube keeps a shear stress of about 1 GPa, and aged them: it put a vacancy (neutral, and +2) or a proton at each O, or a hydride beside each metal atom, relaxed, undid that and relaxed again, and kept any form that was over 0.04 eV lower with no O–O or metal–metal bond. A wider search can still find lower ones. A sputtered or ALD film isn't made so, and its structure may differ.", "known_errors": "At three sites in r²SCAN with a whole hole, a 3×3×3 mesh in place of the four k-points changed the cross-section by 1% on average, and moved the edge and peaks by at most 0.1 eV, though a faint peak can come or go. No larger cell was tried, and no second code has repeated a spectrum.", "lab_check": "Six measured peaks of crystalline β-Ga₂O₃, In₂O₃ and Mg(OH)₂ were compared with our nearest ones. On the scale that we had fixed beforehand, from the highest peaks of ZnO and MgO, r²SCAN's with a whole hole were 1.0 eV off on average, or 30% of the peaks' spacing, which misses our bar of 15%. That matched different peaks of MgO, so after seeing the spectra we set the scale here on ZnO alone. On it the miss is 0.5 eV (15%) with a whole hole in either functional, which is no fresh test. Half a hole does as well on the oxides, but gives no separate first peak in the hydroxide. The heights weren't checked, and we found no measured spectrum of a film like these or of a defect.", "series": "O K edges: oxygen vacancies in amorphous Ga–Zn oxide (Ga:Zn = 5:1)", "cell": {"name": "cell 4, site 165", "atoms_with_no_defect": "Ga60 Zn12 O102", "side_Å": 12.78, "film's_density_g/cm³": 5.2}, "charge": "+2", "metals_about_the_vacant_site_in_the_perfect_film": "Ga3", "atoms_within_4_Å_of_the_defect_or_described_below,_by_their_numbers_in_this_cell,_xyz_in_Å": "the vacant site: 0.00 0.00 0.00; Ga 40: -0.25 -0.57 1.33; O 159: 1.25 0.42 0.91; O 75: -0.04 -1.86 -0.38; Ga 43: 1.69 0.71 -0.85; O 89: -1.97 -0.17 0.61; O 94: 0.76 0.59 -2.44; Ga 28: -2.31 1.55 -0.08; O 95: 0.63 -2.11 2.04; Ga 32: -1.23 -2.16 -1.69; O 110: -1.14 2.54 1.17; O 73: -1.40 2.35 -1.50; O 162: 1.67 2.56 -0.69; O 153: -0.64 0.27 3.07; O 82: 3.25 -0.38 -0.98; Ga 33: 0.78 -3.30 0.47; O 79: -2.13 -0.86 -2.57; Zn 69: 2.83 1.00 1.98; Ga 0: -0.24 2.10 -3.04; Zn 66: 0.41 3.58 0.87; O 161: 2.64 -2.86 -0.05; Zn 67: -3.47 -1.06 1.51", "O": "atom 153", "is": "the most changed O within 4 Å", "neighbours_(and_how_many_O_each_metal_has)": "Ga at 1.84 Å (4 O), Ga at 1.87 Å (4 O), Ga at 1.97 Å (5 O)", "from_the_defect_Å": 3.14, "in_the_perfect_film": "Ga at 1.89 Å (4 O), Ga at 1.91 Å (4 O), Ga at 1.91 Å (4 O)", "moved_from_there_Å": 0.16, "initial-state_shift_in_r²SCAN_eV": -0.15, "of_which_the_change_from_the_perfect_film_eV": -1.11, "absorption_in_the_perfect_film": {"cross-section_in_Mb_at_every_0.5_eV_from_528_eV": {"r²SCAN, whole hole": "0.00 0.00 0.00 0.00 0.00 0.00 0.00 0.00 0.00 0.01 0.07 0.30 0.96 1.64 1.58 1.11 0.84 0.92 1.09 1.08 0.98 0.92 0.78 0.62 0.53 0.47 0.41 0.36 0.34 0.33 0.32 0.29 0.28 0.29 0.33 0.38 0.37 0.30 0.28 0.28 0.28", "r²SCAN, half a hole": "0.00 0.00 0.00 0.00 0.00 0.00 0.00 0.00 0.01 0.03 0.10 0.26 0.60 1.06 1.28 1.11 0.94 1.08 1.31 1.37 1.37 1.29 1.09 0.90 0.79 0.70 0.60 0.53 0.48 0.45 0.41 0.37 0.35 0.37 0.41 0.43 0.39 0.35 0.33 0.31 0.32", "LAK, whole hole": "0.00 0.00 0.00 0.00 0.00 0.00 0.00 0.00 0.00 0.02 0.08 0.36 1.03 1.61 1.48 1.03 0.81 0.92 1.08 1.05 0.95 0.88 0.74 0.59 0.51 0.46 0.40 0.35 0.32 0.32 0.31 0.29 0.28 0.30 0.34 0.38 0.36 0.29 0.26 0.26 0.27"}, "peaks_in_eV_(and_Mb)": {"r²SCAN, whole hole": "534.7 (1.71), 537.2 (1.11), 545.6 (0.39)", "r²SCAN, half a hole": "535.0 (1.28), 537.9 (1.38), 545.4 (0.43)", "LAK, whole hole": "534.6 (1.64), 537.1 (1.09), 545.6 (0.39)"}, "edge_eV": {"r²SCAN, whole hole": 533.43, "r²SCAN, half a hole": 533.47, "LAK, whole hole": 533.37}, "mean_energy_eV": {"r²SCAN, whole hole": 538.54, "r²SCAN, half a hole": 539.05, "LAK, whole hole": 538.52}}, "absorption_with_the_defect": {"cross-section_in_Mb_at_every_0.5_eV_from_528_eV": {"r²SCAN, whole hole": "0.00 0.00 0.00 0.00 0.00 0.00 0.00 0.01 0.04 0.11 0.27 0.55 0.93 1.15 1.01 0.83 0.87 0.94 0.92 0.95 0.96 0.90 0.77 0.75 0.79 0.75 0.66 0.54 0.46 0.42 0.40 0.40 0.36 0.32 0.31 0.30 0.30 0.28 0.27 0.26 0.26", "r²SCAN, half a hole": "0.00 0.00 0.00 0.00 0.00 0.00 0.01 0.02 0.06 0.13 0.23 0.41 0.65 0.82 0.89 0.87 0.92 0.98 0.97 1.06 1.15 1.08 0.98 0.97 1.00 1.05 0.97 0.79 0.67 0.61 0.58 0.51 0.44 0.40 0.38 0.38 0.36 0.34 0.31 0.29 0.31", "LAK, whole hole": "0.00 0.00 0.00 0.00 0.00 0.00 0.00 0.01 0.04 0.12 0.29 0.55 0.90 1.07 0.95 0.84 0.91 0.93 0.88 0.92 0.93 0.86 0.73 0.70 0.73 0.71 0.65 0.54 0.46 0.42 0.41 0.40 0.35 0.31 0.30 0.30 0.29 0.27 0.27 0.26 0.26"}, "peaks_in_eV_(and_Mb)": {"r²SCAN, whole hole": "534.5 (1.15), 537.8 (0.96), 540.0 (0.79)", "r²SCAN, half a hole": "538.0 (1.15), 540.5 (1.06)", "LAK, whole hole": "534.5 (1.07), 536.3 (0.94), 537.8 (0.93)"}, "edge_eV": {"r²SCAN, whole hole": 532.94, "r²SCAN, half a hole": 533.06, "LAK, whole hole": 532.9}, "mean_energy_eV": {"r²SCAN, whole hole": 538.81, "r²SCAN, half a hole": 539.34, "LAK, whole hole": 538.8}}, "change_from_the_perfect_film_eV": {"edge": {"r²SCAN, whole hole": -0.49, "r²SCAN, half a hole": -0.42, "LAK, whole hole": -0.47}, "mean energy": {"r²SCAN, whole hole": 0.26, "r²SCAN, half a hole": 0.29, "LAK, whole hole": 0.28}}, "run_times": ["r²SCAN ground state, with core levels and field gradients, in VASP, 2 runs (173 to 174 atoms): 527 to 1,061 s each on 16 vCPUs (AMD EPYC, Intel Xeon).", "r²SCAN single point with a core hole, and its absorption at that density, in VASP, 2 runs (173 to 174 atoms): 1,817 to 2,075 s each on 16 vCPUs (Intel Xeon).", "r²SCAN single point with half a core hole, and its absorption at that density, in VASP, 2 runs (173 to 174 atoms): 2,011 to 2,051 s each on 16 vCPUs (AMD EPYC).", "LAK single point with a core hole, and its absorption at that density, in VASP, 2 runs (173 to 174 atoms): 1,820 to 1,881 s each on 16 vCPUs (AMD EPYC, Intel Xeon).", "LAK ground state, with core levels and field gradients, in VASP, 2 runs (173 to 174 atoms): 637 to 899 s each on 16 vCPUs (AMD EPYC)."]}